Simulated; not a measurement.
{"formula": "(NH4)2Mn(H2P2O7)2·2H2O", "space_group": "P-1", "property": "relaxed structure and formation energy", "method": {"name": "r²SCAN+U+rVV10 (U = 1.7 eV on Mn)", "program": "dft", "known_error": "On molecular and organic crystals with hydrogen in our tests, none with a Hubbard U, it put 14 formation energies 0.1 eV per atom below their measured enthalpies, and made volumes 5% too small, on average. Its competing phases and elements may have used any of our builds. Put on one zero, their energies agreed within 0.13 meV per atom in nine of ten, but about one magnetic run in fifty ended in another state."}, "notes": ["The hull is built from a list of measured and predicted phases of these elements, in the same method. Most of those were relaxed by a learned potential and then loosely by DFT, which in a few left the potential's cell as it was.", "The energies of the metals with a U, and of O₂, F₂ and Cl₂, each have a shift that is fitted to measured formation enthalpies.", "The formation energy leaves out zero-point energy, which matters with so much hydrogen, and in our tests those of compounds rich in N–H bonds lay 0.06 to 0.19 eV per atom below their measured enthalpies.", "A label such as H1 counts that element's sites, in the structure's order.", "The formation energy is relative to N₂ molecules, H₂ molecules, Mn's fitted energy, black P (measured enthalpies usually start from red P or else from white P, which lies higher) and O₂'s fitted energy.", "Our list of phases has no other structure of this formula, so none was compared.", "In our tests on oxides of divalent Mn or Ni, the gap in r²SCAN with a U was mostly too narrow, by up to 1.8 eV.", "r²SCAN+U+rVV10 can choose the wrong magnetic order, or give one to a crystal that really has none."], "caution": "Some of these results are doubtful; see the notes after them.", "values": {"formation_energy_eV_per_atom": -1.536, "energy_above_hull_meV_per_atom": 5, "band_gap_eV": 4.02, "gap_is_direct": true, "least_direct_gap_eV": 4.02, "density_g_per_cm3": 2.18, "volume_Å3_per_atom": 9.34, "magnetic_order": "ferromagnetic", "kind_of_order_is_decided_in_this_method": false, "net_moment_μB_per_formula_unit": 5.0, "dimensions_of_bonding": 0, "is_polar": false, "nearest_neighbours_Å": {"H–O": 0.98, "N–H": 1.03, "P–O": 1.5, "Mn–O": 2.15}, "neighbours": {"N": "4 H at 1.03 Å", "H1 and H2": "1 O at 0.98 Å, facing 1 O at 1.73 to 1.74 Å (O–H···O 169 to 176°)", "H3 and H7": "1 O at 1.03 to 1.04 Å, facing 1 O at 1.45 to 1.46 Å (O–H···O 175°)", "H4, H5, H6 and H8": "1 N at 1.03 Å, facing 1 O at 1.80 to 1.95 Å (N–H···O 170 to 174°)", "Mn": "6 O (2 at 2.15, 2 at 2.17 and 2 at 2.18 Å) [MnO₆ octahedron, angles 86 to 94°]", "P1 and P2": "4 O at 1.50 to 1.61 Å", "O1": "2 H at 0.98 Å (109° apart) and 1 Mn at 2.17 Å", "O2": "2 P at 1.60 and 1.61 Å (132° apart)", "O3 and O7": "1 P at 1.50 to 1.51 Å and 1 Mn at 2.15 to 2.18 Å (P–O–Mn 128 to 134°)", "O4 and O5": "1 H at 1.45 to 1.46 Å (bonded to another atom) and 1 P at 1.50 to 1.51 Å", "O6 and O8": "1 H at 1.03 to 1.04 Å and 1 P at 1.56 to 1.57 Å"}, "lowest_mixture_of_other_formulas": [{"formula": "NH4H2PO4", "space_group": "Fdd2", "share_of_atoms": 0.615, "formation_energy_eV_per_atom": -1.314, "structure_is_from": "the Materials Project"}, {"formula": "MnH2P2O7", "space_group": "C2/c", "share_of_atoms": 0.205, "formation_energy_eV_per_atom": -2.103, "structure_is_from": "the Materials Project"}, {"formula": "Mn(H2PO4)2·2H2O", "space_group": "P2_1/c", "share_of_atoms": 0.179, "formation_energy_eV_per_atom": -1.679, "structure_is_from": "the Materials Project"}], "energy_above_that_mixture_meV_per_atom": 5}, "measured": ["Measured at an unlisted temperature: a = 7.003 Å, b = 7.440 Å, c = 7.877 Å, α = 80.44°, β = 71.36° and γ = 87.41° (Zeitschrift für Kristallographie 219, 93, 2004; COD 8104013). The relaxed volume is 5.0% smaller. In the measured cell, the relaxed fractional coordinates put every atom but H within 0.19 Å of its measured place, and every H within 0.35 Å. A measured place of H is often rough, above all where it was found with X-rays, which hardly see H and put it too near the atom that it is bonded to.", "Measured: volume 9.83 Å³/atom (diffraction)."], "structure": {"cell": {"a": 6.946, "b": 7.309, "c": 7.82, "alpha": 78.63, "beta": 69.38, "gamma": 87.04}, "sites": [["N", "2i", 0.4175, 0.7835, 0.1973], ["H", "2i", 0.1099, 0.2162, 0.6482], ["H", "2i", 0.1233, 0.3464, 0.785], ["H", "2i", 0.2487, 0.4723, 0.035], ["H", "2i", 0.3229, 0.8933, 0.1794], ["H", "2i", 0.3521, 0.6617, 0.1949], ["H", "2i", 0.4373, 0.7727, 0.3236], ["H", "2i", 0.4119, 0.2203, 0.4365], ["H", "2i", 0.4421, 0.1931, 0.9083], ["Mn", "1a", 0, 0, 0], ["P", "2i", 0.153, 0.2346, 0.267], ["P", "2i", 0.267, 0.7096, 0.7359], ["O", "2i", 0.0498, 0.2398, 0.7754], ["O", "2i", 0.0893, 0.7355, 0.645], ["O", "2i", 0.1936, 0.1127, 0.1229], ["O", "2i", 0.2187, 0.1599, 0.4301], ["O", "2i", 0.2439, 0.5123, 0.8459], ["O", "2i", 0.2553, 0.4312, 0.1678], ["O", "2i", 0.2631, 0.8608, 0.8413], ["O", "2i", 0.4579, 0.7302, 0.5517]], "relaxed_in": "r²SCAN+U+rVV10 (U = 1.7 eV on Mn)", "before_relaxation": {"source": "a measured one from the Crystallography Open Database", "space_group": "P-1", "cell": {"a": 7.003, "b": 7.44, "c": 7.877, "alpha": 80.44, "beta": 71.36, "gamma": 87.41}, "sites": [["N", "2i", 0.4132, 0.7833, 0.2042], ["H", "2i", 0.096, 0.207, 0.661], ["H", "2i", 0.101, 0.306, 0.786], ["H", "2i", 0.244, 0.468, 0.039], ["H", "2i", 0.351, 0.878, 0.182], ["H", "2i", 0.372, 0.685, 0.189], ["H", "2i", 0.421, 0.78, 0.309], ["H", "2i", 0.461, 0.237, 0.415], ["H", "2i", 0.473, 0.199, 0.873], ["Mn", "1a", 0, 0, 0], ["P", "2i", 0.1607, 0.2427, 0.2542], ["P", "2i", 0.2564, 0.705, 0.7443], ["O", "2i", 0.0594, 0.2216, 0.7676], ["O", "2i", 0.077, 0.7342, 0.6568], ["O", "2i", 0.1979, 0.1191, 0.1145], ["O", "2i", 0.2345, 0.1771, 0.4119], ["O", "2i", 0.244, 0.5108, 0.8391], ["O", "2i", 0.2486, 0.435, 0.1614], ["O", "2i", 0.2503, 0.8447, 0.8614], ["O", "2i", 0.4369, 0.7333, 0.5663]]}}, "notes_on_the_results": {"notes": ["DFT reaches this structure both by itself and after a learned potential has taken the relaxation's first steps. No distortion of lower symmetry was looked for, except any that an order of spins or orbitals brings, so the crystal may be unstable against one.", "Another state ties with parallel spins, which are shown by convention.", "The lowest orders that were compared lie within 1 meV per magnetic atom of each other, so in this method the crystal would order only below about 10 K, if at all, unless other pairs of spins couple more strongly.", "Its volume ends 5% smaller than in the measured structure from which it began. The calculation leaves out thermal and zero-point expansion.", "Through its 6 O, Mn shares corners with 4 P. Through its 4 O, each P shares corners with 1 Mn and 1 P (P–O–P 132°). That count leaves out N.", "The strongest bonds, judged by their lengths, form separate MnH₈P₄O₁₆ and NH₄ groups, and the shortest contact between those is H–O at 1.45 Å. That joins two of one kind of part, and not parts of different kinds. Between atoms other than H it is O–O at 2.48 Å.", "The relaxed crystal is itself among the listed phases, one from the Materials Project, and the Materials Project or the COD lists a sample in its space group.", "The magnetic order is undecided, since the lowest states are too close to rank with confidence.", "The gap depends on the order: in r²SCAN+U+rVV10 and on the same k-points, another state, with opposed spins and no net moment, has a gap that is 0.08 eV wider.", "Occupations of the d shells' natural orbitals, out of 1 for each spin, with U = 1.7 eV on Mn: Mn, majority 1.00 × 3, 0.99 × 2 and minority 0.08 × 2, 0.03, 0.02 × 2.", "The band gap is direct, at Γ. Both edges of the gap belong to the majority spin."]}, "run_times": {"relaxation_and_ground_state": ["The learned potential PET-OMat, first guess at the structure, which DFT may not use (39 atoms): 22 s on 4 vCPUs (AMD EPYC).", "r²SCAN+U+rVV10 single point, 16 runs (spin-polarised): from 10 s (39 atoms, 36 k-points, light settings) to 22 s (78 atoms, 24 k-points, light settings) on 16 vCPUs (AMD EPYC), summing to 3.4 min.", "r²SCAN+U+rVV10 relaxation, 6 runs (spin-polarised): from 26 s (39 atoms, 18 k-points, 12 steps) to 68 s (78 atoms, 60 k-points, 2 steps) on 16 vCPUs (AMD EPYC), summing to 4.2 min.", "r²SCAN+U+rVV10 single point with band energies, 2 runs (39 atoms, 120 k-points, spin-polarised): 27 s (bands at 7 k-points) and 54 s (bands at 125 k-points) on 16 vCPUs (AMD EPYC).", "Together these used 2.4 vCPU-hours."]}}